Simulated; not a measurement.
{"formula": "Rb2MnI4", "space_group": "P2_1/m", "property": "orbital make-up of the electronic states", "method": {"name": "r²SCAN+U+rVV10 (U = 1.7 eV on Mn), with Löwdin's projections of the states", "program": "our DFT code", "known_error": "In our tests on eleven compounds of Cr to Ni, VASP's U, which acts on other orbitals than our DFT code's, gave the d states 1 to 9 points more of the valence edge, in one made the lowest empty state another band's, and moved the d states' centre up by up to 0.4 eV and the anion's p down by up to 0.6 in the five where those were compared, while another choice of orbitals often changes a share by 10 to 60% of itself."}, "notes": ["Our DFT code projects the states on free atoms' orbitals, made orthogonal by Löwdin's method, and our own script averages over energy, so counts and shares are approximate.", "A shell's centre is the mean energy of the middle 80% of its filled states, over all its element's atoms, and its marks are the means around their 10% and 90% points. Its count includes its share of the bonds, so a formally empty shell has one too.", "Energies are from the valence-band top, and states are counted down to −12 eV, or −17 for Rb 4p and I 5p. A shell may have gaps between its marks, so its centre is a mean and needn't be a level. Weight in a distant band can pull a mark far out, and the centre too.", "The U lowers the filled states of the shell that it acts on and raises the empty ones, so these figures depend on its size.", "The shares of the highest filled and the lowest empty state are means over any states that are degenerate with them. Those within 0.3 eV can differ, since a flatter band nearby can outweigh that state.", "The rest of the states lies in shells that aren't named, such as most elements' outer s, or in no orbital, as between the atoms. Most metals' empty p shells aren't projected on, so their neighbours' counts and shares take in part of that weight.", "These states are calculated without spin–orbit coupling, which would split I 5p and Rb 4p.", "The remaining notes are on the crystal's structure and ground state.", "In our tests on five chlorides and bromides, the gap in r²SCAN with a U was up to 1.5 eV too narrow.", "With spin–orbit coupling a gap in r²SCAN+U+rVV10 is usually too narrow, so it needn't be nearer the real one than the gap without.", "r²SCAN+U+rVV10 can choose the wrong magnetic order, or give one to a crystal that really has none."], "caution": "The crystal's structure or ground state is in some doubt; see the notes after the results.", "structure": {"cell": {"a": 7.817, "b": 8.126, "c": 10.185, "beta": 109.27}, "sites": [["Rb", "2e", 0.2058, 0.25, 0.0443], ["Rb", "2e", 0.2755, 0.25, 0.577], ["Mn", "2e", 0.7873, 0.25, 0.2076], ["I", "2e", 0.5785, 0.25, 0.3717], ["I", "2e", 0.6104, 0.25, 0.9291], ["I", "4f", 0.02, 0.5075, 0.2713]], "relaxed_in": "r²SCAN+U+rVV10 (U = 1.7 eV on Mn)", "starting_structure": "a calculated one, made by putting other elements into a structure from the Materials Project or the Crystallography Open Database and relaxing it with the learned potential PET-OMat"}, "values": {"filled_shells": {"Rb 4p": {"electrons_per_atom": 6.0, "centre_eV": -10.07, "lower_mark_eV": -10.2, "upper_mark_eV": -10.0}, "Mn 3d": {"electrons_per_atom": 5.3, "centre_eV": -3.47, "lower_mark_eV": -3.8, "upper_mark_eV": -1.1}, "I 5p": {"electrons_per_atom": 5.6, "centre_eV": -1.27, "lower_mark_eV": -2.6, "upper_mark_eV": -0.5}}, "shares_within_0.3_eV_of_the_valence_band_top_percent": {"I 5p": 89, "Mn 3d": 9, "the rest": 2}, "shares_within_0.3_eV_of_the_conduction_band_bottom_percent": {"Mn 3d": 82, "I 5p": 5, "the rest": 12}, "shares_of_the_highest_filled_state_percent": {"I 5p": 90, "Mn 3d": 9, "the rest": 1}, "shares_of_the_lowest_empty_state_percent": {"Mn 3d": 75, "I 5p": 5, "the rest": 19}}, "ground_state": {"method": "r²SCAN+U+rVV10", "program": "our DFT code", "energy_above_hull_meV_per_atom": 0, "magnetic_order": "antiferromagnetic"}, "notes_on_the_results": {"notes": ["The highest energy at which Rb 4p holds most of the states is −9.93 eV, and the next band begins 6.10 eV above that.", "The remaining notes are on the crystal's structure and ground state.", "The ground state's band edges weren't searched for again with spin–orbit coupling, so its gap with that may be too wide."]}, "run_times": {"this_property": ["Our DFT code, r²SCAN+U+rVV10 single point with density of states (28 atoms, 3×3×3 k-mesh, 150-point k-mesh for the density of states, spin-polarised): 9.4 min on 16 vCPUs (Intel Xeon)."]}}